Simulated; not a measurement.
{"formula": "KCN", "space_group": "R3m", "property": "elastic stiffness", "method": {"name": "r²SCAN, from the stresses under strains of about 1% with the atoms relaxed, at 0 K", "program": "dft", "known_error": "In our tests of r²SCAN on semiconductors and insulators without moments, the bulk modulus was typically 6% from the measured one (167 crystals), and the shear modulus 4%, mostly too high (57)."}, "notes": ["The constants are the independent ones, in Voigt's notation, with x along a and y in the plane of a and b.", "The first three moduli are a polycrystal's, as Hill's means of Reuss's and Voigt's bounds, and they give the sound speeds and the Debye temperature. The hydrostatic bulk modulus is a single crystal's, in the limit of zero pressure. The minimum conductivity is Cahill's estimate of what vibrations alone would carry in the same solid fully disordered, at high temperature, and isn't the crystal's.", "An elastically stable crystal can still have unstable vibrations.", "The remaining notes are on the crystal's structure and ground state.", "The gap in r²SCAN is typically 20 to 30% too narrow, by our tests."], "caution": "Some of these results are doubtful; see the notes after them.", "structure": {"cell": {"a": 5.321, "c": 7.08}, "sites": [["K", "3a", 0, 0, 0], ["C", "3a", 0, 0, 0.4315], ["N", "3a", 0, 0, 0.5967]], "relaxed_in": "r²SCAN", "starting_structure": "a calculated one from the Materials Project"}, "values": {"bulk_modulus_GPa": 20.6, "shear_modulus_GPa": 7.0, "young_modulus_GPa": 18.9, "poisson_ratio": 0.35, "elastically_stable": true, "elastic_constants_GPa": {"C11": 26.1, "C12": 14.9, "C13": 12.3, "C33": 64.5, "C44": 4.7, "C14": 0.5}, "density_g_per_cm3": 1.87, "hydrostatic_bulk_modulus_GPa": 19.4, "bulk_modulus_bounds_GPa": [19.4, 21.7], "shear_modulus_bounds_GPa": [5.9, 8.1], "universal_anisotropy_index": 2.1, "bulk_over_shear_modulus": 2.93, "young_moduli_along_x_y_z_GPa": [17.0, 17.0, 57.1], "linear_compressibilities_along_x_y_z_per_TPa": [22.3, 22.3, 7.0], "longitudinal_sound_speed_km_per_s": 4.0, "transverse_sound_speed_km_per_s": 1.94, "mean_sound_speed_km_per_s": 2.18, "debye_temperature_K": 242, "minimum_lattice_thermal_conductivity_W_per_m_K": 0.61}, "measured": ["Measured on KCN (NaCl type, Fm-3m): Debye temperature 123 K (from elastic constants).", "Measured on KCN (NaCl structure, Fm-3m): Debye temperature 123 K (from elastic constants, from measured elastic constants).", "Measured on KCN (cubic, Fm-3m): bulk modulus 14.3 GPa (single crystal, 298 K, derived from single-crystal elastic constants).", "Measured on KCN (NaCl type, Fm-3m): bulk modulus 14.3 GPa.", "Measured on KCN (cubic, Fm-3m): density 1.52 g/cm³ (298 K).", "Measured on KCN (Fm-3m): density 1520 kg/m³ (289 K)."], "ground_state": {"method": "r²SCAN", "program": "dft", "energy_above_hull_meV_per_atom": 150, "magnetic_order": "none"}, "notes_on_the_results": {"notes": ["The crystal is so anisotropic that its polycrystal's shear modulus, and what follows from that, is only a rough guide.", "The remaining notes are on the crystal's structure and ground state.", "The crystal's relaxation began in space group Cm with 3 atoms in the primitive cell, and ended within 0.03 Å of the higher symmetry of space group R3m.", "Another structure of this formula, one from the Materials Project in space group Cc, lies 27 meV per atom below the crystal."]}, "run_times": {"this_property": ["r²SCAN relaxation in a fixed cell for the elastic constants, 9 runs (3 atoms, 320 k-points): from 6 s (1 step) to 14 s (4 steps) on 4 vCPUs, summing to 94 s."]}}